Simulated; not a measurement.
{"material": "amorphous Ge₄₀As₂₂Se₃₈", "nominal_atomic_percent": {"As": 22.0, "Ge": 40.0, "Se": 38.0}, "how_its_cells_were_made": "A learned potential (a NEP) cooled 6 melts of about 100 atoms (starting temperature 1200 K) at 0.7 K/ps, under 0.3 GPa, and another, PET-MAD, annealed them. VASP, in r²SCAN+rVV10 without spin, then relaxed each glass's atoms and volume at 0 K. The melts were cooled under a load, which was chosen to bring six trial glasses near their measured densities. So fast a quench leaves more disorder than a real glass has, and the composition may really crystallise or unmix.", "cell": "Number 1 of 6. One cell's values scatter about the glass's.", "atoms_in_the_cell": {"As": 22, "Ge": 40, "Se": 38}, "structure": {"method": "A learned potential's quench, last relaxed in r²SCAN+rVV10 by our DFT code.", "cubic_cell_side_angstrom": 13.729, "positions_angstrom": {"As": [[12.14, 12.74, 1.05], [8.64, 1.21, 5.01], [1.62, 4.22, 7.09], [0.56, 5.15, 9.18], [9.33, 3.19, 2.25], [7.29, 3.44, 8.56], [6.96, 3.08, 3.15], [10.59, 1.4, 3.53], [7.08, 11.16, 4.41], [0.78, 13.06, 11.7], [6.04, 4.43, 1.33], [10.85, 11.34, 11.37], [0.25, 12.79, 4.35], [0.09, 0.4, 2.29], [8.77, 11.44, 12.71], [5.62, 2.6, 11.48], [3.33, 11.24, 6.49], [1.62, 11.41, 13.38], [13.33, 10.62, 0.89], [9.07, 10.12, 1.06], [1.65, 0.85, 5.46], [7.37, 1.56, 10.1]], "Ge": [[11.74, 9.04, 7.31], [2.64, 8.59, 11.45], [2.44, 6.53, 1.87], [12.42, 9.8, 12.43], [11.98, 5.76, 11.83], [12.14, 13.16, 12.35], [12.47, 2.19, 9.95], [13.61, 3.15, 0.73], [8.21, 8.91, 9.05], [2.42, 11.46, 4.22], [5.35, 3.04, 6.79], [6.81, 7.74, 13.08], [6.73, 10.17, 2.15], [9.14, 9.76, 4.82], [0.76, 5.95, 12.45], [1.71, 9.7, 7.76], [4.5, 0.48, 12.02], [11.94, 2.97, 4.92], [9.59, 2.99, 7.54], [13.66, 3.71, 3.21], [0.01, 8.43, 4.75], [12.4, 7.25, 1.51], [7.21, 3.29, 13.21], [6.46, 0.81, 1.88], [7.52, 6.45, 1.42], [5.05, 9.61, 5.8], [5.8, 8.74, 8.06], [8.4, 7.3, 4.69], [4.21, 10.32, 1.22], [8.02, 13.18, 3.4], [6.3, 4.81, 5.12], [8.02, 9.35, 11.58], [5.99, 10.73, 10.97], [9.96, 12.05, 2.31], [2.15, 13.28, 1.17], [0.31, 9.34, 10.56], [3.9, 7.32, 5.74], [7.77, 5.34, 10.21], [5.79, 0.12, 8.87], [13.71, 2.25, 6.65]], "Se": [[1.56, 7.45, 6.57], [9.73, 0.64, 7.1], [11.13, 1.51, 11.76], [0.75, 3.26, 10.7], [11.73, 7.29, 5.75], [2.0, 2.47, 3.72], [11.06, 7.86, 12.93], [7.05, 11.86, 9.11], [4.1, 9.79, 9.72], [3.62, 13.67, 9.87], [13.15, 0.62, 8.33], [4.02, 5.35, 4.31], [2.44, 6.15, 10.59], [0.43, 6.06, 3.39], [9.59, 6.41, 2.69], [9.64, 10.22, 7.2], [5.9, 6.27, 11.32], [3.81, 12.93, 2.87], [11.09, 10.92, 4.06], [10.03, 4.34, 5.61], [2.72, 9.37, 3.09], [2.98, 1.38, 13.6], [6.42, 7.86, 3.09], [9.0, 4.41, 12.05], [11.89, 4.92, 0.48], [12.14, 8.21, 9.47], [5.48, 12.21, 12.84], [8.55, 1.5, 0.53], [4.5, 8.07, 13.71], [0.91, 7.87, 0.22], [0.49, 11.62, 9.8], [3.32, 2.92, 8.15], [13.38, 10.59, 6.6], [11.26, 3.96, 8.95], [1.98, 4.51, 0.27], [5.71, 0.64, 6.57], [5.08, 6.45, 7.72], [9.16, 6.67, 8.86]]}}, "density": {"method": "The volume that VASP's r²SCAN+rVV10 gave after the learned potential's quench.", "known_error": "It was about 4% under the measured density in 32 chalcogenide glasses and films.", "g_per_cm3": 4.85}, "thermal_conductivity": {"method": "Calculated by the harmonic theory of Allen and Feldman, in r²SCAN+rVV10 without spin, by our plane-wave PAW DFT code. That relaxed the cell's atoms again at its volume, to 0.003 eV/Å, and found its force constants by perturbation theory, at 300 eV and Γ. They were interpolated to 4×4×4 wavevectors. The long-ranged forces of the Born charges are left out in this cell, where the filled and empty levels at that k-point, which may be a defect's, lie within 0.5 eV, and the levels there are smeared by 0.05 eV. A mode's diffusivity sums its couplings to the others by the heat flux, and we gave that sum's delta function a Gaussian's standard deviation of 0.45 meV, which is four spacings of the lower half of the modes. The modes have Bose–Einstein statistics, and the structure is frozen at every temperature. Anharmonicity, the long free paths of sound waves, any electrons' heat and a film's interfaces are left out.", "known_error": "It usually reads low, and it failed its check on changes. For about 35 chalcogenide glasses and films at room temperature, it gave a median of about 0.75 of the measured value, and 0.6 to 1.15 for eight in ten. Most bulk selenides read about 0.7, as did Ge₂Sb₂Te₅, the best-measured film, while one laboratory's films and two Te-rich glasses mostly read high. It followed the changes among bulk Ge–Ga–Se glasses, but among like tellurides it did worse than assuming none. Other temperatures are unchecked, and many such glasses soften or crystallise below 600 K.", "at_300_k_w_per_m_k": 0.206, "along_x_y_and_z_at_300_k_w_per_m_k": [0.183, 0.209, 0.226], "by_temperature_w_per_m_k": {"100 K": 0.183, "150 K": 0.196, "200 K": 0.202, "250 K": 0.204, "300 K": 0.206, "400 K": 0.207, "500 K": 0.208, "600 K": 0.209}}, "run_times": ["r²SCAN+rVV10 relaxation, perturbation theory and Allen–Feldman sums in our DFT code (100 atoms): 885 s on 16 vCPUs (AMD EPYC)."]}